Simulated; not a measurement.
{"formula": "BaAu3Ge", "space_group": "P4/nmm", "property": "shifts of the vibrations at Γ with pressure", "method": {"name": "harmonic modes at Γ, from force constants by perturbation theory in r²SCAN, in cells with 2% less and more volume, with the shape and atoms relaxed", "program": "The DFT code, with our own scripts for the modes and their slopes", "known_error": "In our only test on a metal, Sb, the slope was nearly twice the measured one, while in 14 insulators without moments, half of 62 measured slopes, all under 10 cm⁻¹ per GPa, were met within 0.4."}, "notes": ["A Grüneisen parameter is −d ln ν/d ln V, and a slope is that times the frequency over the bulk modulus, both at zero pressure and 0 K.", "Under 50 cm⁻¹ neither a Grüneisen parameter nor a slope counts as a value, since a small error in the forces can change them much.", "In our tests, two codes' Grüneisen parameters differed by up to 0.15 for lines above 170 cm⁻¹, and mostly by up to 0.4 for those from 90 to 150, and none under 90 was compared. For a line near 90 cm⁻¹ that pressure softens fast, they were −5.9 and −4.4.", "In our tests on 20 non-magnetic metals in r²SCAN, 1.5 times the k-points along each axis changed the highest line's Grüneisen parameter by 3% or less in 18, and by 10 and 14% in the other two.", "The k-points can move a metal's low modes far: in our tests a denser mesh raised one by half in one metal, and made a large imaginary one real in another.", "The values leave out spin–orbit coupling."], "caution": "Some of these results are doubtful; see the notes after them.", "structure": {"origin_choice": 2, "cell": {"a": 6.538, "c": 5.498}, "sites": [["Ba", "2a", 0.75, 0.25, 0], ["Au", "2c", 0.25, 0.25, 0.1764], ["Au", "4e", 0, 0, 0.5], ["Ge", "2c", 0.25, 0.25, 0.7145]], "relaxed_in": "r²SCAN", "starting_structure": "a calculated one from the Materials Cloud three-dimensional crystals database, as copied in the data set Massive Atomic Diversity"}, "values": {"highest_mode_slope_cm-1_per_GPa": 6.2, "highest_mode_gruneisen_parameter": 2.21, "least_gruneisen_parameter_of_modes_from_50_cm-1": 1.1, "modes": [{"frequency_cm-1": 11, "symmetry": "Eu", "allowed_in": "infrared", "gruneisen_parameter": null, "slope_cm-1_per_GPa": null, "kinetic_energy_and_motion": "Au 93%"}, {"frequency_cm-1": 35, "symmetry": "B2u", "allowed_in": "neither Raman nor infrared", "gruneisen_parameter": null, "slope_cm-1_per_GPa": null, "kinetic_energy_and_motion": "Au 100%"}, {"frequency_cm-1": 47, "symmetry": "A1u", "allowed_in": "neither Raman nor infrared", "gruneisen_parameter": null, "slope_cm-1_per_GPa": null, "kinetic_energy_and_motion": "Au 100%"}, {"frequency_cm-1": 53, "symmetry": "Eg", "allowed_in": "Raman", "gruneisen_parameter": 2.4, "slope_cm-1_per_GPa": 1.7, "kinetic_energy_and_motion": "Au 81%, Ba 18%"}, {"frequency_cm-1": 58, "symmetry": "B1u", "allowed_in": "neither Raman nor infrared", "gruneisen_parameter": 3.6, "slope_cm-1_per_GPa": 2.9, "kinetic_energy_and_motion": "Au 100%"}, {"frequency_cm-1": 60, "symmetry": "Eu", "allowed_in": "infrared", "gruneisen_parameter": 1.1, "slope_cm-1_per_GPa": 0.9, "kinetic_energy_and_motion": "Au 92%"}, {"frequency_cm-1": 73, "symmetry": "A1g", "allowed_in": "Raman", "gruneisen_parameter": 2.8, "slope_cm-1_per_GPa": 2.8, "kinetic_energy_and_motion": "Au 86%"}, {"frequency_cm-1": 76, "symmetry": "B1g", "allowed_in": "Raman", "gruneisen_parameter": 2.1, "slope_cm-1_per_GPa": 2.2, "kinetic_energy_and_motion": "Ba 100%"}, {"frequency_cm-1": 77, "symmetry": "Eu", "allowed_in": "infrared", "gruneisen_parameter": 3.2, "slope_cm-1_per_GPa": 3.5, "kinetic_energy_and_motion": "Au 59%, Ba 37%"}, {"frequency_cm-1": 79, "symmetry": "A2u", "allowed_in": "infrared", "gruneisen_parameter": 2.5, "slope_cm-1_per_GPa": 2.7, "kinetic_energy_and_motion": "Ba 68%, Au 31%"}, {"frequency_cm-1": 92, "symmetry": "A2u", "allowed_in": "infrared", "gruneisen_parameter": 2.7, "slope_cm-1_per_GPa": 3.4, "kinetic_energy_and_motion": "Au 78%, Ge 18%"}, {"frequency_cm-1": 93, "symmetry": "B1u", "allowed_in": "neither Raman nor infrared", "gruneisen_parameter": 2.4, "slope_cm-1_per_GPa": 3.0, "kinetic_energy_and_motion": "Au 100%"}, {"frequency_cm-1": 94, "symmetry": "Eu", "allowed_in": "infrared", "gruneisen_parameter": 2.8, "slope_cm-1_per_GPa": 3.6, "kinetic_energy_and_motion": "Au 53%, Ba 44%"}, {"frequency_cm-1": 95, "symmetry": "Eg", "allowed_in": "Raman", "gruneisen_parameter": 2.3, "slope_cm-1_per_GPa": 3.0, "kinetic_energy_and_motion": "Ba 78%, Au 18%"}, {"frequency_cm-1": 99, "symmetry": "A2u", "allowed_in": "infrared", "gruneisen_parameter": 2.8, "slope_cm-1_per_GPa": 3.7, "kinetic_energy_and_motion": "Au 87%"}, {"frequency_cm-1": 165, "symmetry": "Eg", "allowed_in": "Raman", "gruneisen_parameter": 1.6, "slope_cm-1_per_GPa": 3.6, "kinetic_energy_and_motion": "Ge 96%; stretches Au–Ge"}, {"frequency_cm-1": 183, "symmetry": "Eu", "allowed_in": "infrared", "gruneisen_parameter": 1.76, "slope_cm-1_per_GPa": 4.4, "kinetic_energy_and_motion": "Ge 69%, Au 29%; stretches Au–Ge"}, {"frequency_cm-1": 197, "symmetry": "A1g", "allowed_in": "Raman", "gruneisen_parameter": 2.01, "slope_cm-1_per_GPa": 5.4, "kinetic_energy_and_motion": "Ge 86%; stretches Au–Ge"}, {"frequency_cm-1": 205, "symmetry": "A2u", "allowed_in": "infrared", "gruneisen_parameter": 2.21, "slope_cm-1_per_GPa": 6.2, "kinetic_energy_and_motion": "Ge 70%, Au 30%; stretches Au–Ge"}], "bulk_modulus_GPa": 73, "percent_change_of_axes_for_1_percent_of_volume": {"a": 0.43, "c": 0.13}}, "ground_state": {"method": "r²SCAN", "program": "dft", "energy_above_hull_meV_per_atom": 0, "magnetic_order": "none"}, "notes_on_the_results": {"notes": ["If it's really a metal, free electrons largely hide the infrared lines.", "The lowest frequency is too near zero to tell whether the crystal would distort, since for such a vibration a real one under 20 cm⁻¹ can't be told from an imaginary one.", "Its harmonic spectrum, by frozen waves, has a mode of 7i cm⁻¹ at Z, so the crystal may distort at 0 K, and all of this is for the undistorted structure."]}, "run_times": {"this_property": ["r²SCAN relaxation in a fixed cell, 7 runs (10 atoms, 384 k-points): from 9 s (1 step) to 18 s (3 steps) on 16 vCPUs, summing to 98 s.", "r²SCAN DFPT Γ-point phonons with their ground state, 3 runs (10 atoms, 384 k-points): 14 to 22 min each on 16 vCPUs (AMD EPYC), summing to 51 min.", "Together these used 14 vCPU-hours."]}}